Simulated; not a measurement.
{"formula": "Er2CdGe2", "space_group": "P4/mbm", "property": "electric field gradients and quadrupole couplings", "method": {"name": "r²SCAN", "program": "our DFT code", "known_error": "In our tests on 74 crystals, 83 quadrupole couplings of various elements lay typically 10% from the measured ones, and within 25% four times in five, though small ones can be far off."}, "notes": ["The gradients are for atoms at rest. Vzz is the tensor's principal value of largest size. A coupling is the size of eQVzz/h, for the isotope's tabulated quadrupole moment Q (Stone, IAEA, INDC(NDS)-0833, 2021).", "In our tests on five metals of lanthanides with 4f in the core, each relaxed in both codes, our DFT code's and VASP's gradients at atoms other than the lanthanide and Pt differed by up to a quarter, and small ones and their asymmetries by more.", "Any hyperfine field from the 4f moments of Er is left out.", "The remaining notes are on the crystal's structure and ground state.", "Er is calculated as trivalent, with its 4f electrons held in the core, so their moment and levels are left out. Its PAW file is pslibrary's, regenerated with an added f projector that was set by agreement with VASP."], "caution": "Some of these results are doubtful; see the notes after them.", "values": {"sites": {"Er": {"Vzz_1e21_V_per_m2": null}, "Cd": {"Vzz_1e21_V_per_m2": -3.55, "asymmetry": 0.0}, "Ge": {"Vzz_1e21_V_per_m2": -11.4, "asymmetry": 0.41, "Vzz_axis": "along c", "isotope": "73Ge", "quadrupole_coupling_size_MHz": 54.0, "highest_NQR_line_MHz": 8.87}}}, "structure": {"cell": {"a": 7.218, "c": 4.142}, "sites": [["Er", "4g", 0.1781, 0.6781, 0], ["Cd", "2b", 0, 0, 0.5], ["Ge", "4h", 0.3782, 0.8782, 0.5]], "relaxed_in": "r²SCAN", "starting_structure": "a calculated one from the Materials Project"}, "ground_state": {"method": "r²SCAN", "program": "our DFT code", "energy_above_hull_meV_per_atom": 0, "magnetic_order_without_4f_moments": "none"}, "notes_on_the_results": {"notes": ["In 10²¹ V/m², Vzz comes out as +7.79 (asymmetry 0.91) at Er. That isn't given as a value, since the 4f electrons are frozen as a round shell, which leaves out their own gradient.", "By Löwdin's projections, Ge's p orbital along the axis of Vzz holds 1.21 electrons, and the two across it 1.04 each on average. These counts move charge from anions to cations, so they compare only between sites with like neighbours, and to about 0.03 electron. In our tests an imbalance of under 0.2 electron followed the gradient poorly.", "At Cd, a coarser mesh of k-points may change the gradient by up to a quarter, or by 0.04 × 10²¹ V/m² where it is small.", "Where the asymmetry is near 1, Vzz's sign and axis say little."]}, "run_times": {"this_property": ["Our DFT code, r²SCAN single point with electric field gradients, 2 runs (10 atoms): 10 s (882 k-points) and 18 s (1,792 k-points) on 16 vCPUs (AMD EPYC).", "Our DFT code, r²SCAN single point (10 atoms, 400 k-points): 26 s on 4 vCPUs (AMD EPYC).", "Together these used 9.2 vCPU-minutes."]}}